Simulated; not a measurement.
{"formula": "Nd3Au6Sn5", "space_group": "Pmmn", "property": "electric field gradients and quadrupole couplings", "method": {"name": "r²SCAN", "program": "our DFT code", "known_error": "In our tests on 74 crystals, 83 quadrupole couplings of various elements lay typically 10% from the measured ones, and within 25% four times in five, though small ones can be far off."}, "notes": ["Spin–orbit coupling is left out, which can move the gradients at and beside Au and Sn. In our tests it moved some heavy elements' by next to nothing, and Bi's in Bi₂Se₃ by over half.", "In our tests on five metals of lanthanides with 4f in the core, each relaxed in both codes, our DFT code's and VASP's gradients at atoms other than the lanthanide and Pt differed by up to a quarter, and small ones and their asymmetries by more.", "The remaining notes are on the crystal's structure and ground state.", "Nd is calculated as trivalent, with its 4f electrons held in the core, so their moment and levels are left out. Its PAW file is pslibrary's, regenerated with an added f projector that was set by agreement with VASP.", "The ground state's values with spin–orbit coupling are our DFT code's without it, plus the changes that VASP finds in r²SCAN, since our DFT code can't add it with our PAW files that hold 4f electrons in the core."], "caution": "Some of these results are doubtful; see the notes after them.", "values": {"sites": null}, "structure": {"origin_choice": 2, "cell": {"a": 4.556, "b": 13.524, "c": 10.473}, "sites": [["Nd", "2a", 0.25, 0.25, 0.2442], ["Nd", "4e", 0.25, 0.5684, 0.2448], ["Au", "2b", 0.25, 0.75, 0.0392], ["Au", "2b", 0.25, 0.75, 0.448], ["Au", "4e", 0.25, 0.1031, 0.9773], ["Au", "4e", 0.25, 0.584, 0.6223], ["Sn", "2a", 0.25, 0.25, 0.7795], ["Sn", "4e", 0.25, 0.1117, 0.5227], ["Sn", "4e", 0.25, 0.588, 0.8766]], "relaxed_in": "r²SCAN", "starting_structure": "a calculated one from the Materials Project"}, "ground_state": {"method": "r²SCAN", "program": "our DFT code", "energy_above_hull_meV_per_atom": 6, "magnetic_order_without_4f_moments": "none"}, "notes_on_the_results": {"notes": ["The gradients are for atoms at rest. Vzz is the tensor's principal value of largest size, in 10²¹ V/m², and η its asymmetry. C_Q is the size of eQVzz/h, for ¹⁹⁷Au, which has spin 3/2 and Q = +547 mb (Stone, IAEA, INDC(NDS)-0833, 2021). A site's number counts its element's sites in the structure's order. None is given as a value, since a gradient at Au didn't settle.", "At Au1, Vzz = −5.04 along b and η = 0.64, so ¹⁹⁷Au has C_Q = 66.7 MHz and its NQR line at 35.6 MHz.", "At Au2, Vzz = −6.80 along b and η = 0.30, so ¹⁹⁷Au has C_Q = 90.0 MHz and its NQR line at 45.7 MHz.", "At Au3, Vzz = −14.0 at 60° to its shortest bond (to Sn) and η = 0.82, so ¹⁹⁷Au has C_Q = 185 MHz and its NQR line at 102 MHz.", "The gradient at Au4 didn't settle, since its Vzz of about −1.16 changes by 0.54 on a coarser mesh of k-points.", "By Löwdin's projections, Au1's d orbitals hold 9.67 electrons, and dxy + dx²−y² − (dxz + dyz)/2 − dz² is +0.02, with z along the axis of Vzz; Au2's d orbitals hold 9.66 electrons, and dxy + dx²−y² − (dxz + dyz)/2 − dz² is +0.03, with z along the axis of Vzz; Au3's d orbitals hold 9.65 electrons, and dxy + dx²−y² − (dxz + dyz)/2 − dz² is +0.02, with z along the axis of Vzz. These counts move charge from anions to cations, so they compare only between sites with like neighbours, and to about 0.03 electron. A positive imbalance makes Vzz more positive, but uneven p orbitals, which aren't counted, often outweigh it.", "Vzz at other sites: Nd1 −2.83, Nd2 +2.96, Sn1 +16.7, Sn2 +16.8, Sn3 +5.28. Vzz at Nd is unsure, since the 4f electrons are frozen as a round shell, which leaves out their own gradient.", "At another element's site that isn't called unsure, a coarser mesh of k-points may change the gradient by up to a quarter, or by 0.04 × 10²¹ V/m² where it is small."]}, "run_times": {"this_property": ["Our DFT code, r²SCAN single point with electric field gradients, 2 runs (28 atoms, 800 eV cutoff): 55 s (84 k-points) and 4.8 min (162 k-points) on 16 vCPUs.", "Our DFT code, r²SCAN single point (28 atoms, 144 k-points): 2.0 min on 16 vCPUs (Intel Xeon).", "Together these used 2.0 vCPU-hours."]}}